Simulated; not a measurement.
{"material": "Mo(110) on LaPO₄(010) (monazite structure)", "family": "metal films on oxides and halides", "design": {"metal": "Mo(110)", "substrate": "LaPO4(010)"}, "interface": "Mo(110) on LaPO₄(010) (monazite structure)", "metal_structure": "bcc", "model": "A clean film on a clean face, at 0 K. It is strained to a common cell with at least six of its atoms to a layer, and never to a smaller one or a multiple of that, even where the two lattices match, so it usually meets the face at many different sites. The work of adhesion is the work to part them, or twice the metal's surface energy if that is less. The contact angle follows from it by the Young–Dupré equation.", "method": "r²SCAN+rVV10 with PAW at 450 eV, in the DFT code. The learned potential PET-MAD searched for the face's reconstruction and the film's placing, and DFT relaxed the lowest that it found, with the ceramic's lower half held and the film's outer layers rigid. There is no dipole correction. Each material's crystal and surface energy, and an insulator's band edges, were calculated once beforehand, and aren't among this design's timed runs.", "check_against_measurements": {"summary": "The work of adhesion was compared with published wetting, mostly read at second hand (Harding 1970, Ogino 1973, Li 1992, Gladkikh 2015, and others). Nearly all is of liquid drops, whose works were divided by 0.78, the median ratio of the liquids' measured tensions to the calculated surface energies. On 46 pairs, changes were 0.73 J/m² off, against 0.84 for predicting none, but changes of substrate alone were no better than predicting none, and Fe, Co and Ni on silica came out about 1 J/m² too low. So the least change is supported only for a change of metal. A single contact angle, fitted to all pairs, does better, at 0.60. Pairs that reacted in the laboratory were left out, though some are allowed here, such as Ti on MgO. The angle was not scored, and the height and the barrier are unchecked. Three pairs that were found later, on Y₂O₃ and BaTiO₃, were missed by 0.4 to 0.6 J/m², and leave those figures nearly as they are. Only 16 of the listed crystals were compared, so the rest are unchecked, as are films of Sb, Bi and compounds.", "properties": {"work of adhesion": {"bar": "missed, with an error in a change of 0.73 J/m² where at most 0.45 was allowed, and 73% of signs right where 80% were needed", "least_change_taken_as_resolved": "0.8 J/m²"}}, "failed": {"a work of adhesion's change between two substrates": "an error in a change of 0.68 J/m², against a bar of 0.45 and 0.60 for predicting no change"}}, "work_of_adhesion_J_per_m2": 0.97, "work_to_part_J_per_m2": 0.97, "work_to_part_before_sides_relax_J_per_m2": 1.33, "work_to_part_by_PET_MAD_J_per_m2": 0.58, "given_back_as_sides_relax_J_per_m2": {"film": 0.06, "ceramic": 0.31}, "contact_angle_degrees": 136, "metal_surface_energy_J_per_m2": 3.37, "ceramic_surface_energy_mean_of_both_faces_J_per_m2": 0.8, "first_layer_above_highest_ceramic_atom_angstrom": 1.85, "first_layer_to_nearest_ceramic_atom": {"Mo–O": {"least_angstrom": 2.25, "mean_angstrom": 2.63, "film_atoms": 6, "film_atoms_near_the_least": 4, "near_means_within_angstrom": 0.35}, "Mo–La": {"least_angstrom": 3.31, "mean_angstrom": 3.68, "film_atoms": 6, "film_atoms_near_the_least": 3, "near_means_within_angstrom": 0.35}, "Mo–P": {"least_angstrom": 3.26, "mean_angstrom": 3.66, "film_atoms": 6, "film_atoms_near_the_least": 4, "near_means_within_angstrom": 0.35}}, "in_the_top_angstrom_of_a_cell_of_the_bare_face": "2 O and 1 P", "area_angstrom2": 43.1, "film_principal_strains": [0.0334, -0.0048], "angle_as_laid_between_film_shortest_in_plane_bond_and_face_shortest_repeat_degrees": 53.4, "k_mesh": [4, 4, 1], "electron_barrier_with_HSE06_edges_eV": 2.78, "ceramic_HSE06_gap_on_its_mesh_eV": 7.56, "barrier_range_over_the_middle_atoms_eV": 0.4, "barrier_definition": "The bulk's HSE06 conduction edge, lined up on the electrostatic potential at the slab's middle atoms, less the slab's r²SCAN+rVV10 Fermi level. The range is the span of those atoms' line-ups. That span is between single sites of a thin, relaxed slab, and isn't the mean's error. In 173 test designs the innermost atoms alone moved the mean by at most about 0.25 eV.", "bulk_HSE06_and_r2SCAN_edges_seconds_on_16_CPUs": 391, "crystals": ["LaPO₄ is indexed in P21/c, with a = 6.492 Å, b = 7.067 Å, c = 8.277 Å, β = 126.6°, as DFT relaxed it. It started from the Crystallography Open Database's entry 9001647, which PET-MAD relaxed first."], "structure_relaxed_by_PET_MAD": {"cell_angstrom": [[-3.874, 5.209, 0.0], [-4.403, -5.209, 0.0], [0.0, 0.0, 33.214]], "elements": ["O", "O", "La", "P", "O", "O", "O", "O", "P", "La", "O", "O", "O", "O", "La", "P", "O", "O", "O", "O", "P", "La", "O", "O", "O", "O", "La", "P", "O", "O", "O", "O", "P", "La", "O", "O", "O", "O", "La", "P", "O", "O", "O", "O", "P", "La", "O", "O", "Mo", "Mo", "Mo", "Mo", "Mo", "Mo", "Mo", "Mo", "Mo", "Mo", "Mo", "Mo", "Mo", "Mo", "Mo", "Mo", "Mo", "Mo", "Mo", "Mo", "Mo", "Mo", "Mo", "Mo"], "positions_angstrom": [[-5.61, -0.474, 5.5], [-3.218, -1.29, 6.146], [-6.732, 1.346, 6.584], [-4.724, -1.242, 6.48], [-0.38, -0.24, 6.805], [-5.141, -2.728, 6.654], [-4.594, 2.404, 6.962], [-4.801, -0.417, 7.815], [-4.262, 3.72, 7.71], [-2.506, 0.94, 7.718], [-2.875, 3.44, 8.296], [-1.446, -1.162, 8.793], [-6.91, 1.172, 8.957], [-5.453, -3.491, 9.569], [-5.795, -0.864, 10.035], [-4.0, -3.548, 10.058], [-3.553, 0.678, 10.044], [-3.657, -2.124, 10.494], [-3.336, 3.088, 10.982], [-3.894, -4.588, 11.201], [-3.709, 1.632, 11.26], [-1.649, -0.934, 11.27], [-5.214, 1.678, 11.612], [-2.823, 1.033, 12.364], [-5.454, -1.033, 12.478], [-3.076, -1.676, 13.25], [-6.65, 0.926, 13.544], [-4.575, -1.608, 13.602], [-4.407, 4.612, 13.592], [-4.959, -3.054, 13.931], [-4.658, 2.156, 14.374], [-4.714, -0.643, 14.819], [-4.303, 3.594, 14.753], [-2.517, 0.902, 14.758], [-2.828, 3.53, 15.187], [-1.394, -1.079, 15.828], [-6.891, 1.065, 16.094], [-5.47, -3.549, 16.679], [-5.854, -1.031, 17.161], [-4.019, -3.724, 17.189], [-3.686, 0.391, 17.337], [-3.665, -2.35, 17.776], [-3.506, 2.866, 17.739], [-7.845, 0.34, 18.222], [-3.652, 1.506, 18.4], [-1.672, -1.04, 18.243], [-4.979, 1.519, 19.207], [-2.41, 1.218, 19.299], [-7.454, 2.806, 21.187], [-4.674, 2.739, 21.156], [-8.175, 0.019, 21.166], [-5.508, 0.076, 21.046], [-6.605, 5.273, 21.177], [-10.124, 2.722, 21.062], [-8.392, 4.005, 23.25], [-5.615, 4.007, 23.288], [-9.206, 1.395, 23.249], [-6.44, 1.403, 23.255], [-3.69, 1.403, 23.243], [-7.253, -1.2, 23.24], [-7.412, 2.702, 25.492], [-4.653, 2.702, 25.492], [-8.234, 0.097, 25.492], [-5.475, 0.097, 25.492], [-6.59, 5.306, 25.492], [-10.171, 2.702, 25.492], [-8.381, 4.004, 27.714], [-5.622, 4.004, 27.714], [-9.202, 1.399, 27.714], [-6.443, 1.399, 27.714], [-3.684, 1.399, 27.714], [-7.265, -1.205, 27.714]]}, "structure_relaxed_by_DFT": {"cell_angstrom": [[-3.874, 5.209, 0.0], [-4.403, -5.209, 0.0], [0.0, 0.0, 33.214]], "elements": ["O", "O", "La", "P", "O", "O", "O", "O", "P", "La", "O", "O", "O", "O", "La", "P", "O", "O", "O", "O", "P", "La", "O", "O", "O", "O", "La", "P", "O", "O", "O", "O", "P", "La", "O", "O", "O", "O", "La", "P", "O", "O", "O", "O", "P", "La", "O", "O", "Mo", "Mo", "Mo", "Mo", "Mo", "Mo", "Mo", "Mo", "Mo", "Mo", "Mo", "Mo", "Mo", "Mo", "Mo", "Mo", "Mo", "Mo", "Mo", "Mo", "Mo", "Mo", "Mo", "Mo"], "positions_angstrom": [[-5.61, -0.474, 5.5], [-3.218, -1.29, 6.146], [-6.732, 1.346, 6.584], [-4.724, -1.242, 6.48], [-0.38, -0.24, 6.805], [-5.141, -2.728, 6.654], [-4.594, 2.404, 6.962], [-4.801, -0.417, 7.815], [-4.262, 3.72, 7.71], [-2.506, 0.94, 7.718], [-2.875, 3.44, 8.296], [-1.446, -1.162, 8.793], [-6.91, 1.172, 8.957], [-5.453, -3.491, 9.569], [-5.795, -0.864, 10.035], [-4.0, -3.548, 10.058], [-3.553, 0.678, 10.044], [-3.657, -2.124, 10.494], [-3.336, 3.088, 10.982], [-3.894, -4.588, 11.201], [-3.709, 1.632, 11.26], [-1.649, -0.934, 11.27], [-5.214, 1.678, 11.612], [-2.823, 1.033, 12.364], [-5.454, -1.033, 12.478], [-3.075, -1.7, 13.221], [-6.647, 0.92, 13.565], [-4.57, -1.618, 13.594], [-4.422, 4.608, 13.565], [-4.959, -3.062, 13.926], [-4.659, 2.156, 14.378], [-4.696, -0.641, 14.799], [-4.306, 3.602, 14.739], [-2.52, 0.915, 14.78], [-2.821, 3.556, 15.147], [-1.383, -1.062, 15.816], [-6.892, 1.074, 16.064], [-5.47, -3.533, 16.657], [-5.842, -1.024, 17.159], [-4.017, -3.713, 17.162], [-3.682, 0.395, 17.275], [-3.664, -2.335, 17.738], [-3.481, 2.874, 17.678], [-7.834, 0.352, 18.196], [-3.643, 1.514, 18.334], [-1.66, -1.052, 18.269], [-4.974, 1.545, 19.128], [-2.428, 1.222, 19.256], [-7.46, 2.75, 21.133], [-4.67, 2.731, 21.177], [-8.16, 0.104, 21.101], [-5.52, 0.102, 21.008], [-6.603, 5.302, 21.18], [-10.092, 2.716, 21.016], [-8.387, 4.012, 23.219], [-5.608, 4.018, 23.266], [-9.196, 1.412, 23.238], [-6.437, 1.404, 23.251], [-3.678, 1.413, 23.228], [-7.243, -1.189, 23.21], [-7.403, 2.714, 25.443], [-4.644, 2.714, 25.443], [-8.225, 0.109, 25.443], [-5.466, 0.109, 25.443], [-6.582, 5.318, 25.443], [-10.162, 2.714, 25.443], [-8.372, 4.016, 27.666], [-5.613, 4.016, 27.666], [-9.194, 1.411, 27.666], [-6.435, 1.411, 27.666], [-3.676, 1.411, 27.666], [-7.256, -1.194, 27.666]]}, "run_times": ["search of a film's placings with PET-MAD (72 atoms): 99 s on 16 vCPUs (AMD EPYC).", "r²SCAN+rVV10 relaxation of a slab, 5 runs (24 to 72 atoms): 49 to 358 s each on 16 vCPUs (AMD EPYC, Intel Xeon).", "r²SCAN+rVV10 levels of a slab (72 atoms): 68 s on 16 vCPUs (AMD EPYC)."]}